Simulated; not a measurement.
{"formula": "Y2AgAu6", "space_group": "C2/m", "property": "optical response and colour of a metal", "method": {"name": "r²SCAN", "program": "dft", "known_error": "In our tests on 21 metals, its reflectance near 633 nm missed the measured one by 4 percentage points in the median, but by 19 to 28 in copper, TiN and AuAl₂, and in an earlier test by 38 in VN."}, "notes": ["The spectrum is that of independent particles, without local fields or spin–orbit coupling. The free electrons' damping isn't calculated, but taken as 0.1 eV. The transitions between bands are smeared by 0.1 eV, and their lifetimes, which would smooth peaks and dips, are left out.", "A reflectance is a flat surface's at normal incidence, and the colour is that of its mirror reflection in daylight. They and ε are means over polarisations. The film is free-standing and has that mean ε, and the sunlight is AM1.5G. The sphere is far smaller than the wavelength, and a value for a range is a mean over photon energy.", "r²SCAN puts the filled d bands of Au too high, so any transitions from them begin too low, in a true metal by some tenths of an eV.", "The lowest plasmon is taken as the first energy at which ε₁ rises through zero with an ε₂ under 2, or under 5 if that zero is sharp. The strongest peak of energy loss can lie far higher. Over 8 eV ε₁ often grazes zero, so the plasmon can be many eV wide, and another zero could have counted. Its energy hasn't been tested against measurement."], "structure": {"cell": {"a": 5.163, "b": 15.686, "c": 5.136, "beta": 119.8}, "sites": [["Y", "4g", 0, 0.158, 0], ["Ag", "2c", 0, 0, 0.5], ["Au", "4i", 0.3539, 0, 0.1811], ["Au", "8j", 0.1652, 0.3298, 0.3267]], "relaxed_in": "r²SCAN", "starting_structure": "a calculated one from the Alexandria database"}, "values": {"unscreened_plasma_energy_of_free_electrons_eV": 4.45, "least_unscreened_plasma_energy_over_polarisations_eV": 3.64, "polarisation_of_plasmon_and_onset": "in the direction in which the crystal conducts best", "lowest_plasmon_eV": 11.13, "interband_onset_eV": null, "reflectance_percent": {"450 nm": 43, "550 nm": 51, "633 nm": 53, "650 nm": 54}, "permittivity_at_633_nm": {"ε1": -3.8, "ε2": 14}, "interband_ε2": {"0.5 eV": 58, "0.75 eV": 41, "1 eV": 31, "1.25 eV": 25, "1.5 eV": 18, "2 eV": 13, "3 eV": 9.2, "5 eV": 6.4}, "plasmonic_quality_−ε1/ε2_at_633_nm": 0.28, "colour_CIELAB": {"L*": 77, "a*": -1, "b*": 8, "C*": 8}, "sunlight_absorbed_by_an_opaque_piece_percent": 40, "daylight_through_a_10_nm_film_percent": 34, "width_of_hyperbolic_range_eV": 0.0, "absorption_of_a_small_sphere_in_water_um2_per_um3": {"400 to 700 nm": 23, "700 to 1350 nm": 6.4}, "mean_interband_ε2_from_800_to_2500_nm": 33}, "ground_state": {"method": "r²SCAN", "program": "dft", "energy_above_hull_meV_per_atom": 99, "magnetic_order": "none"}, "notes_on_the_results": {"notes": ["The free electrons' plasma energy is 4.45 eV (5.2 at 40° from c, 4.4 at 10° from a and 3.6 along b). The plasmon is given for light polarised in the direction in which the crystal conducts best. That polarisation's ε₁ first rises through zero at 2.54 eV, but with an ε₂ of 9.3 that is too damped to count as a plasmon. The lowest zero that is sharp, or has little loss, is the plasmon at 11.13 eV.", "For light polarised in the direction in which the crystal conducts best, the ε₂ of the transitions between bands is already over 1 at 0.3 eV, the lowest energy that is looked at, so no onset is given. A clear window, in which it stays under 1 just above the plasmon, is looked for only where the plasmon lies under 5 eV.", "At 633 nm, by axis, ε is −9.4 + 16i along b, −2.3 + 11i perpendicular to the ab plane and 0.33 + 14i along a. Depending on the polarisation, the reflectance runs from 47 to 64%, a contrast of 17 points.", "The absorption of a small sphere of it in water has no strong, clear peak between 0.5 and 5 eV, but rises to 65 μm² per μm³ by 5 eV. The sphere's plasmon needs ε₁ near −3.5 and a small ε₂.", "From 1.90 eV to 3.08 eV, ε₁ is negative for one polarisation and positive for another, and that is the widest of several such stretches. But to count as hyperbolic it has to be larger in size than ε₂ in both, and no such range is 0.05 eV wide. Within that stretch it comes nearest at 2.72 eV, where ε is −2.8 + 8.0i along b and 2.2 + 9.8i at 4° from c."]}, "run_times": {"this_property": ["r²SCAN single point with independent-particle optics (9 atoms, 375 k-points, 142 bands, k·p interpolation between the k-points): 90 s on 16 vCPUs (Intel Xeon)."]}}